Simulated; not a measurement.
{"formula": "BaWO4", "space_group": "I4_1/a", "property": "the elastic constants, and the bulk, shear and Young's moduli, in HSE06+D3", "method": {"name": "small strains in HSE06, starting from the crystal as relaxed in HSE06+D3", "program": "dft", "run_in": "HSE06+D3", "as_run": ["The DFT code strained the relaxed crystal in HSE06+D3. Its stresses are corrected for a coarse k-mesh by runs of r²SCAN+rVV10."], "in_general": "The crystal is relaxed in HSE06, with D3 dispersion if its ground state is in HSE06+D3 or has layers, chains or molecules, and strained slightly along each independent direction, in its magnetic order. Each cell's atoms are relaxed on a coarse k-mesh, and r²SCAN's change of stress on a fine one corrects for that, except in magnetic, correlated or nearly gapless insulators. The moduli are Hill's means at 0 K. The DFT code relaxes the crystal and each strained cell's atoms, and gives the stresses. Our own scripts combine them and fit the constants."}, "notes": ["The DFT code strained the relaxed crystal in HSE06+D3. Its stresses are corrected for a coarse k-mesh by runs of r²SCAN+rVV10."], "structure": {"origin_choice": 2, "cell": {"a": 5.599, "c": 12.533}, "sites": [["Ba", "4a", 0, 0.25, 0.125], ["W", "4b", 0, 0.25, 0.625], ["O", "16f", 0.1268, 0.0197, 0.704]], "relaxed_in": "HSE06+D3", "starting_structure": "a calculated one from the Materials Project"}, "values": {"bulk_modulus_in_HSE06+D3_in_GPa": 65, "shear_modulus_in_HSE06+D3_in_GPa": 28, "Young's_modulus_in_HSE06+D3_in_GPa": 73}, "notes_on_the_results": {"notes": ["Elastic constants in GPa (atoms relaxed under strains of about 1%, x along a and y in the plane of a and b): C₁₁ = 104, C₁₂ = 60.1, C₁₃ = 44.9, C₃₃ = 87.4, C₄₄ = 29.9, C₆₆ = 39.3, C₁₆ = −11.8.", "A polycrystal, by Hill's mean: bulk modulus 65.4 GPa, shear modulus 27.9 GPa, Young's modulus 73.3 GPa, Poisson's ratio 0.31.", "Held at the hybrid's lattice and not its own, and with its atoms relaxed, r²SCAN+rVV10 gives a bulk modulus of 70.5 GPa and a shear modulus of 27.4 GPa."]}, "run_times": {"this_calculation": ["r²SCAN+rVV10 relaxation in a fixed cell for the elastic constants, 5 runs (12 atoms, 128 k-points): from 27 s (7 steps) to 68 s (5 steps) on 16 vCPUs (AMD EPYC), summing to 3.4 min.", "HSE06+D3 relaxation in a fixed cell for the elastic constants, 4 runs (12 atoms, 16 k-points): from 68 s (3 steps) to 2.2 min (4 steps) on 16 vCPUs (Intel Xeon), summing to 7.0 min.", "r²SCAN+rVV10 single point for the elastic constants, 6 runs (12 atoms): from 23 s (16 k-points) to 45 s (128 k-points) on 4 vCPUs (Intel Xeon), summing to 3.2 min.", "r²SCAN+rVV10 single point for the elastic constants, 2 runs (12 atoms, 128 k-points): 5 to 7 s each on 16 vCPUs.", "Together these used 3.0 vCPU-hours."]}}